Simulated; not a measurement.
{"formula": "Zr2SbAs", "space_group": "P6_3/mmc", "property": "relaxed structure and formation energy", "method": {"name": "r²SCAN", "program": "dft", "known_error": "On compounds other than oxides and halides in our tests, it missed measured formation enthalpies by 0.06 eV per atom and volumes by 1.6% on average. Its competing phases and elements may have used one too. Put on one zero, their energies agreed within 0.13 meV per atom in nine of ten, but about one magnetic run in fifty ended in another state."}, "notes": ["A learned potential took the relaxation's first steps, and DFT finished it. No distortion of lower symmetry was looked for, except any that an order of spins or orbitals brings, so the crystal may be unstable against one.", "The values with spin–orbit coupling rest on a further run, with no atom moved. All the others leave it out.", "The hull is built from a list of measured and predicted phases of these elements, in the same method. Most of those were relaxed by a learned potential and then loosely by DFT, which in a few left the potential's cell as it was.", "In our tests the cohesive energies of 22 transition metals missed by 0.4 eV per atom on average, and a compound carries its elements' errors in proportion.", "The states at the Fermi level are averaged over about 0.1 eV.", "Our list of phases has no other structure of this formula, so none was compared."], "structure": {"cell": {"a": 3.935, "c": 13.368}, "sites": [["Zr", "4f", "1/3", "2/3", 0.6075], ["Sb", "2c", "1/3", "2/3", 0.25], ["As", "2a", 0, 0, 0]], "relaxed_in": "r²SCAN", "before_relaxation": {"source": "a calculated one from the Alexandria database", "space_group": "P6_3/mmc", "cell": {"a": 3.937, "c": 13.457}, "sites": [["Zr", "4f", "1/3", "2/3", 0.6074], ["Sb", "2c", "1/3", "2/3", 0.25], ["As", "2a", 0, 0, 0]]}}, "values": {"formation_energy_eV_per_atom": -1.138, "energy_above_hull_meV_per_atom": 0, "cohesive_energy_eV_per_atom": 5.34, "band_gap_eV": 0.0, "states_at_fermi_level_per_eV_per_atom": 0.28, "unenhanced_sommerfeld_coefficient_mJ_per_K2_per_mol_of_atoms": 0.66, "density_g_per_cm3": 7.03, "volume_Å3_per_atom": 22.4, "magnetic_order": "none", "formation_energy_with_spin_orbit_eV_per_atom": -1.139, "band_gap_with_spin_orbit_eV": 0.0, "states_at_fermi_level_with_spin_orbit_per_eV_per_atom": 0.28, "dimensions_of_bonding": 3, "is_polar": false, "nearest_neighbours_Å": {"Zr–As": 2.69, "Zr–Sb": 2.96}, "neighbours": {"Zr": "3 As at 2.69 Å, 3 Sb at 2.96 Å and 3 Zr at 3.66 Å", "Sb": "6 Zr at 2.96 Å [trigonal prism]", "As": "6 Zr at 2.69 Å [AsZr₆ octahedron, angles 86 to 94°]"}, "shortest_distances_of_other_pairs_Å": {"Sb–Sb": 3.93}, "lowest_mixture_of_other_formulas": [{"formula": "ZrAs", "space_group": "P6_3/mmc", "share_of_atoms": 0.5, "formation_energy_eV_per_atom": -1.332, "structure_is_from": "the Materials Project"}, {"formula": "ZrSb", "space_group": "Cmcm", "share_of_atoms": 0.5, "formation_energy_eV_per_atom": -0.814, "structure_is_from": "the Materials Project"}], "energy_above_that_mixture_meV_per_atom": -65}, "notes_on_the_results": {"notes": ["Through its 3 As, Zr shares edges with 3 Zr, and corners with 9 Zr (Zr–As–Zr 94 to 180°). That count leaves out Sb.", "The formation energy is relative to ω-Zr (lower in r²SCAN than its usual form), rhombohedral Sb and black As (not its usual form).", "The relaxed crystal is itself among the listed phases, one built by analogy with a form of Zr₂SbP.", "No lower state came from starting with parallel spins.", "Its electrons could fill whole bands, but these overlap the next by at least 0.75 eV."]}, "run_times": {"relaxation_and_ground_state": ["The learned potential PET-MAD, first guess at the structure, which DFT may not use (8 atoms): 12 s on 4 vCPUs (Intel Xeon).", "r²SCAN single point, 5 runs (8 atoms): from 8 s (243 k-points, light settings) to 17 s (676 k-points) on 4 vCPUs (AMD EPYC), summing to 62 s.", "r²SCAN relaxation (8 atoms, 300 k-points, 5 steps): 16 s on 4 vCPUs (AMD EPYC).", "r²SCAN single point with band energies (8 atoms, 300 k-points, bands at 123 k-points): 21 s on 4 vCPUs (AMD EPYC).", "r²SCAN single point with density of states (8 atoms, 192 k-points, 1,536-point k-mesh for the density of states): 24 s on 4 vCPUs (AMD EPYC).", "r²SCAN+SOC single point with density of states (8 atoms, 192 k-points, 1,536-point k-mesh for the density of states): 21 s on 16 vCPUs (AMD EPYC).", "Together these used 15 vCPU-minutes."]}}